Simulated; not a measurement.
{"formula": "C10H14N8O4S2", "space_group": "P2_1/c", "property": "point defect", "of": {"defect": "O vacancy", "site": ["O", "4e", 0.1641, 0.0787, 0.2316]}, "method": {"name": "r²SCAN+rVV10 supercell at one k-point, searched from several starting structures in PBEsol, corrected for its size, and set against HSE06's band edges", "program": "VASP 6.6.1, with our DFT code for the band edges and the permittivity, and pydefect 0.10.1 for the correction", "known_error": "Seven anion vacancies' levels were 0.6 eV from measured ones on average; formation energies were 0.5 eV off for Schottky and Frenkel pairs, nearly all in halides, and a like calculation of neutral oxygen vacancies was 0.8 eV off."}, "notes": ["Charges from +2 to −2 were calculated, in a supercell of 152 atoms whose images lie 12.1 Å apart. There, at one mean-value k-point, away from Γ, VASP relaxed 15 defect structures with PBEsol, and then, with r²SCAN+rVV10, the best at each charge that the defect held. A relaxation stops, often at its first step in the second functional, once it is predicted to gain under 4 meV more in the first or 8 meV in the second, and that gain is counted. One that runs out of steps may have up to 50 meV left. The size correction (after Kumagai and Oba) uses a static permittivity of 3.3 to 4.2 by axis. Of two sites it is on the one that is lowest at a charge of 0, by 1.44 eV in PBEsol. Its other charges were started only there, and on another site its levels may differ.", "Only the nearest neighbours are listed, so longer bonds may be left out.", "The remaining notes are on the crystal's structure and ground state.", "In a crystal of molecules, the gap in r²SCAN+rVV10 was typically 35 to 45% narrower than by G₀W₀ in our tests."], "caution": "Some of these results are doubtful; see the notes after them.", "structure": {"cell": {"a": 6.108, "b": 11.164, "c": 10.744, "beta": 93.08}, "sites": [["C", "4e", 0.0303, 0.2206, 0.4942], ["C", "4e", 0.2488, 0.5987, 0.0081], ["C", "4e", 0.3207, 0.0551, 0.1563], ["C", "4e", 0.3888, 0.1596, 0.0785], ["C", "4e", 0.4537, 0.5379, 0.0511], ["H", "4e", 0.0957, 0.7135, 0.2518], ["H", "4e", 0.1479, 0.0076, 0.2939], ["H", "4e", 0.2748, 0.6925, 0.6913], ["H", "4e", 0.3835, 0.2433, 0.1304], ["H", "4e", 0.4209, 0.0169, 0.6326], ["H", "4e", 0.429, 0.1065, 0.4163], ["H", "4e", 0.4495, 0.6417, 0.4546], ["O", "4e", 0.1641, 0.0787, 0.2316], ["O", "4e", 0.4067, 0.5434, 0.6483], ["N", "4e", 0.0445, 0.1614, 0.5999], ["N", "4e", 0.1339, 0.5847, 0.9023], ["N", "4e", 0.151, 0.6839, 0.0765], ["N", "4e", 0.2246, 0.7201, 0.1957], ["S", "4e", 0.2074, 0.1726, 0.9388]], "relaxed_in": "r²SCAN+rVV10", "starting_structure": "a measured one from the Crystallography Open Database"}, "values": {"stable_charges": null, "transition_levels": null, "formation_energy_with_fermi_level_at_valence_band_top_eV": null, "formation_energy_with_fermi_level_in_mid_gap_eV": null}, "ground_state": {"method": "r²SCAN+rVV10", "program": "our DFT code", "energy_above_hull_meV_per_atom": 243, "magnetic_order": "none"}, "notes_on_the_results": {"notes": ["The band edges are HSE06's, by our DFT code, 5.0 eV apart. Aligned by the mean electrostatic potential, HSE06's valence-band top lies 0.48 eV below r²SCAN+rVV10's, and its conduction-band bottom 0.51 eV above r²SCAN+rVV10's, whose gap is 4.00 eV with the supercell's settings. Unless it is said below, a deep level stays put while those edges move, so its depth changes by that edge's shift.", "The defect's levels aren't settled, since at a charge of +2 and −2 a run didn't finish or didn't settle.", "The study goes on without counting those runs of the defect, so none of the numbers below is settled. That leaves no calculated state at a charge of +2, though one there may be stable. It may lie far lower, so any formation energy below may be far too high, and any charge beyond those that were calculated is a guess. As the Fermi level rises through the gap, the defect's charge goes from 0 to −1, then −2. (0/−1) lies 3.78 eV above the valence-band top and 1.20 eV below the conduction-band bottom. (−1/−2) lies 4.23 eV above the valence-band top and 0.76 eV below the conduction-band bottom.", "At a charge of 0, one H atom nearby moves 1.4 Å, into the empty site, and then has 1 C at 1.11 Å. At a charge of −1, with one unpaired electron and 85% of the atoms' spin on one C, one S and one O, one H atom nearby moves 1.1 Å, into the empty site, and then has 1 C at 1.10 Å, while one other H atom moves 0.5 Å. At a charge of −2, one H atom nearby moves 1.7 Å towards the site, and then has 1 C at 1.08 Å, while 2 other H atoms move 1.3 to 1.7 Å, and one C and one H have formed a bond of 1.10 Å.", "Formation energy, not settled: 1.03 eV with the Fermi level in mid-gap (1.03 eV at the valence-band top and −0.93 eV at the conduction-band bottom), with a chemical potential, counted from the element at 0 K, of −2.32 eV for O, in equilibrium with elemental C, elemental S, solid C₃H₆N₆, solid (NH₄)₂SO₄ from the Materials Project and solid NH₄CH₂O₂N from the Materials Project. By these energies the crystal can't form from H₂, N₂ and O₂ at 1000 K and 1 bar (−0.71 eV for H, −1.03 eV for N and −1.10 eV for O), so, of the growths that its competing phases allow, the one that needs the least of those gases is taken, whether or not it is the best. Under the conditions that favour it least, it costs 0.03 eV more. Where the energy is below zero, the defect would form until it had moved the Fermi level. These energies put the crystal 241 meV per atom above its competing phases of other formulas, so it is taken as level with them, which narrows the chemical potentials' range or fixes them.", "At a charge of −1 the defect can capture a hole from the valence-band top, which frees 3.78 eV. Its luminescence isn't settled, since its levels aren't, so these numbers are only for information. The atoms then move, by 3.7 amu^½ Å in mass-weighted distance, and give 1.99 eV to phonons, so the emission peaks at 1.80 eV. Of that relaxation, 0.15 eV is the correction for the cell's size, mostly for the ions' polarisation beyond it. The motion and its forces are only those within the cell. By the forces that set off that motion, the phonons' mean energy is 61 meV, and so the Huang–Rhys factor is 32. That makes the band 0.82 eV wide at half its height in the cold, and 0.90 eV at 300 K. The two states' parabolas cross 0.41 eV up, which is the classical barrier to capture without light. Any error in HSE06's gap passes into these energies.", "At a charge of +2 and −2 at least one starting structure didn't settle, or rearranged the whole cell, and is left out.", "The remaining notes are on the crystal's structure and ground state.", "Its volume ends 6% smaller than in the measured structure from which it began. The calculation leaves out thermal and zero-point expansion."]}, "run_times": {"this_property": ["Our DFT code, r²SCAN single point, 2 runs (76 atoms): 15 s (16 k-points) and 33 s (54 k-points) on 16 vCPUs (Intel Xeon).", "Our DFT code, r²SCAN single point with band energies, 4 runs (76 atoms): from 27 s (16 k-points, bands at 26 k-points) to 85 s (16 k-points, bands at 64 k-points) on 16 vCPUs (Intel Xeon), summing to 3.3 min.", "Our DFT code, HSE06 single point with band energies (76 atoms, 12 k-points, bands at 2 k-points): 3.6 min on 32 vCPUs (Intel Xeon).", "Our DFT code, r²SCAN DFPT Γ-point phonons, permittivity and Born charges with their ground state (76 atoms, 16 k-points, further k-points of its own for the field's response): 3.4 min on 16 vCPUs (AMD EPYC).", "pydefect, finite-size charge corrections, 18 runs: 2 to 4 s each on 4 vCPUs, summing to 51 s.", "Its runs, timed or not, include those on the perfect crystal, and any on an element, but not those behind its hull of competing phases."]}}